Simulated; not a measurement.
{"property": "formation energy and charge levels of a defect in a 2D semiconductor or insulator", "host": "monolayer ZrSe₂ (1T)", "formula": "ZrSe2", "defect": "Nb on a site of Zr beside an adatom of H", "symbol": "Nb_Zr–H_ad", "series": ["Atoms on a site of Zr, beside an adatom of H, in monolayer ZrSe₂, with what is put in changing", "Monolayers with Nb on the site of a cation beside H as an adatom, with the host changing"], "method": "Plane-wave PAW DFT in our DFT code, on a free-standing monolayer that repeats only in its plane, with no symmetry and no vibrations. r²SCAN+rVV10 made 118 rough relaxations in a cell of 36 sites at one k-point, from different sites, remade bonds, random moves and net spins, and from the lowest neutral shapes among 120 relaxations in a learned potential. The search had no starts from the learned potential PET-MAD. In 3,051 other cases its starts gave a neutral form over 0.1 eV (4% of a typical gap) below the other first starts' in 1.0%, and such a form of another defect in 2.4%. That test covered only neutral states. r²SCAN+rVV10 relaxed the lowest few at each charge in the main cell of 108 sites at Γ, and HSE06, which has no dispersion here, relaxed the lowest few of those, and each charge's shape at the next. r²SCAN+rVV10 also tried HSE06's lowest. rev-vdW-DF2 relaxed only r²SCAN+rVV10's lowest, or failing that HSE06's. Each of these three functionals has its own lattice, which is held. Forces were brought under 0.025 eV/Å. The charges from −2 to +2 were tried. The screened hybrid is a single point on HSE06's structure. It is r²SCAN with a share of exact exchange that follows the sheet's calculated screening, from 7% at short range to 100% at long range. Spin–orbit coupling is only in the values that name it, which are single points with any moment along the normal. Each listed charge's lowest state in the main cell was tested by our DFT code's search for lower electronic states. A charged cell is corrected to a lone defect by our own form of the dielectric-slab correction (after Komsa and others, Phys. Rev. X 4, 031044), with r²SCAN+rVV10's static polarisabilities and the far atoms' potentials.", "lab_check_and_known_error": "This kind missed its lab check for levels, sites and ionisation energies, and passed it for the type of doping. The levels were measured by tunnelling in Mo and W dichalcogenides on substrates, while these sheets are free, and are themselves uncertain by 0.1 to 0.35 eV. With spin–orbit shifts added, HSE06's one-electron levels missed 21 measured depths by 0.30 eV on average (14% of the gap, against a mark of 10%), mostly by being shallower, and ordered 87% of clearly different pairs rightly. Its charge transition levels missed 12 by 0.29 eV (15%), the screened hybrid's by 0.27 (14%), and both ordered only 55% rightly. HSE06 had the measured type of doping in 24 of 26 cases, and the site, shape or spin in 10 of 14, some of them measured on thicker crystals, and two hosts' ionisation energies missed by 3% on average. Before doubtful measurements were set aside those were 25 of 29, 10 of 15 and, for three hosts, 6%. No formation energy was checked against a measurement. In r²SCAN+rVV10, and mostly in Mo and W dichalcogenides, a cell about twice as large moved formation energies and levels by 0.02 eV on average (under 1% of the mean energy or gap), though a shallow carrier's can move by 0.2. In that functional VASP repeated 49 formation energies to 0.02 eV on average (0.7% of their mean size), and 99 levels to under 0.01 eV (0.3% of the gap). In 59 cases from across this kind, a search with three times the starts found an HSE06 state that was over 0.1 eV lower (4% of a typical gap) at 10 of 195 charges, by up to 0.85 eV, though at none in a Mo or W dichalcogenide.", "definitions": "A defect counts as named while its guests stay near their sites and no other atom leaves its own by most of a bond. Other defects of the same atoms, such as swaps, weren't searched in full. Charge transition levels are thermodynamic, between the lowest shapes and spins found at each charge, and include the weakly screened energy of charging a sheet in vacuum. Of the band gaps, only the screened hybrid's and G₀W₀'s have that energy too, so a level just beyond another method's edge (a negative depth) can be inside a free sheet's gap. The screened hybrid's depths can be a few tenths of an eV too large, as its gap is mostly wider than G₀W₀'s and lacks spin–orbit coupling. A substrate or a dielectric would narrow the gap, and make donors and acceptors shallower. A carrier spreads over the cell if its mean weight on the outer half of the atoms is over 60% of that on all. A charge that is only such a carrier isn't counted, and a method that doesn't hold a charge has no value for its levels. A defect that is positive at mid-gap acts as a donor, and one that is negative as an acceptor, while a neutral one may still be a deep trap. There two charges are given where a level lies within 0.1 eV, and a neutral defect's spread carrier counts as given up. The screening length is 2π times the in-plane polarisability. One-electron levels are Kohn–Sham eigenvalues above that method's valence band, aligned by the far atoms with no charge correction. They're among the ten bands on either side of the last filled one, less those that spread over the cell. Without spin or spin–orbit coupling each holds two electrons. HSE06's solid reservoirs have r²SCAN+rVV10's cells, which are scaled to its own minimum unless they hold layers, chains or molecules. In a limit that is rich in one of the host's elements, the monolayer sets the other's, and no further compound is considered. A method in which the monolayer is unstable against its elements has no such limits. Heights count from the bent sheet, and nearest atoms are in Å from the defect's middle, with z along the normal. Moments are Hirshfeld's. A small v is a vacancy.", "notes": [], "host_values": {"lattice_constants_Å": {"HSE06": [3.792], "r²SCAN+rVV10": [3.793], "rev-vdW-DF2": [3.777]}, "bonds_in_HSE06_Å": {"Zr–Se": [2.69]}, "band_gap_eV": {"HSE06": 1.21, "screened hybrid": 1.82, "r²SCAN+rVV10": 0.84, "rev-vdW-DF2": 0.46, "r²SCAN+rVV10 with spin–orbit coupling": 0.69, "G₀W₀ from r²SCAN, on HSE06's structure": 1.74}, "valence_band_from_the_vacuum_eV": {"HSE06": -6.18, "screened hybrid": -6.5, "r²SCAN+rVV10": -5.99, "rev-vdW-DF2": -5.76, "r²SCAN+rVV10 with spin–orbit coupling": -5.83}, "static_screening_length_in_r²SCAN+rVV10_Å": 169.1, "carriers_trapped_by_the_perfect_sheet": {"about": "In the same cells and methods, the sheet with no defect was searched for a pair of holes or of electrons that traps itself, from joined atoms and broken bonds, and in HSE06 for a single carrier, from a few distortions. A positive depth means that they are lower trapped than in the band, and a negative one that the state is metastable. No barrier to trapping was calculated, and none of this was checked against a measurement.", "states": [{"carriers": "two holes", "structure_in_HSE06": "Of the host's atoms, these have drawn together: Se–Se from 3.79 to 2.39 Å. Of the host's atoms, these have drawn apart: Se–Zr from 2.69 to 3.69 Å (×2). The sheet bends by 0.3 Å across the cell.", "transition": "(+2/0)", "above_the_valence_band_eV": {"HSE06": -0.48, "screened hybrid": -0.25, "r²SCAN+rVV10": -0.73}}]}, "formation_energy_eV_per_formula_unit": {"HSE06": -4.71, "r²SCAN+rVV10": -4.49, "rev-vdW-DF2": -3.9}}, "formation_energy_when_neutral_eV": {"from bcc Nb, H₂ gas and hcp Zr": {"HSE06": 2.75, "r²SCAN+rVV10": 2.81, "rev-vdW-DF2": 2.58}, "on the two limits": "They are lower bounds, since a guest's own compounds with the host's elements may form first, which can raise them by several eV.", "Zr-rich, with Nb from bcc Nb and H from H₂ gas": {"HSE06": 2.75, "r²SCAN+rVV10": 2.81, "rev-vdW-DF2": 2.58}, "Se-rich, with Nb from bcc Nb and H from H₂ gas": {"HSE06": -1.95, "r²SCAN+rVV10": -1.68, "rev-vdW-DF2": -1.32}}, "energy_to_part_it_into_its_two_neutral_defects_eV": {"HSE06": 0.53, "r²SCAN+rVV10": 0.44, "rev-vdW-DF2": 0.32}, "charge_with_the_Fermi_level_at_mid_gap": {"HSE06": "+1 or 0", "screened hybrid": "0", "r²SCAN+rVV10": "0", "rev-vdW-DF2": "0"}, "charges_stable_within_the_gap": {"HSE06": [2, 1, 0, -1], "screened hybrid": [2, 1, 0, -1, -2]}, "charge_transition_levels": [{"transition": "(+2/+1)", "from_the_vacuum_eV": {"HSE06": -5.86, "screened hybrid": -5.87, "r²SCAN+rVV10": -5.81, "rev-vdW-DF2": -5.77, "r²SCAN+rVV10 with spin–orbit coupling": -5.8}, "above_the_valence_band_eV": {"HSE06": 0.32, "screened hybrid": 0.63, "r²SCAN+rVV10": 0.18, "rev-vdW-DF2": 0.0, "r²SCAN+rVV10 with spin–orbit coupling": 0.03}, "below_the_conduction_band_eV": {"HSE06": 0.89, "screened hybrid": 1.19, "r²SCAN+rVV10": 0.66, "rev-vdW-DF2": 0.46, "r²SCAN+rVV10 with spin–orbit coupling": 0.66}}, {"transition": "(+1/0)", "from_the_vacuum_eV": {"HSE06": -5.63, "screened hybrid": -5.69, "r²SCAN+rVV10": -5.69, "rev-vdW-DF2": -5.7, "r²SCAN+rVV10 with spin–orbit coupling": -5.69}, "above_the_valence_band_eV": {"HSE06": 0.55, "screened hybrid": 0.8, "r²SCAN+rVV10": 0.3, "rev-vdW-DF2": 0.06, "r²SCAN+rVV10 with spin–orbit coupling": 0.14}, "below_the_conduction_band_eV": {"HSE06": 0.66, "screened hybrid": 1.02, "r²SCAN+rVV10": 0.54, "rev-vdW-DF2": 0.4, "r²SCAN+rVV10 with spin–orbit coupling": 0.55}}, {"transition": "(0/-1)", "from_the_vacuum_eV": {"HSE06": -5.16, "screened hybrid": -5.18, "r²SCAN+rVV10": -5.16, "rev-vdW-DF2": -5.25, "r²SCAN+rVV10 with spin–orbit coupling": -5.16}, "above_the_valence_band_eV": {"HSE06": 1.02, "screened hybrid": 1.32, "r²SCAN+rVV10": 0.82, "rev-vdW-DF2": 0.51, "r²SCAN+rVV10 with spin–orbit coupling": 0.67}, "below_the_conduction_band_eV": {"HSE06": 0.19, "screened hybrid": 0.51, "r²SCAN+rVV10": 0.02, "rev-vdW-DF2": -0.05, "r²SCAN+rVV10 with spin–orbit coupling": 0.02}}, {"transition": "(-1/-2)", "caution": "Some of these results are doubtful; see the notes after them.", "from_the_vacuum_eV": {"HSE06": -4.79, "screened hybrid": -4.85, "r²SCAN+rVV10": -4.88, "rev-vdW-DF2": -4.99, "r²SCAN+rVV10 with spin–orbit coupling": -4.88}, "above_the_valence_band_eV": {"HSE06": 1.39, "screened hybrid": 1.65, "r²SCAN+rVV10": 1.11, "rev-vdW-DF2": 0.78, "r²SCAN+rVV10 with spin–orbit coupling": 0.96}, "below_the_conduction_band_eV": {"HSE06": -0.18, "screened hybrid": 0.17, "r²SCAN+rVV10": -0.27, "rev-vdW-DF2": -0.32, "r²SCAN+rVV10 with spin–orbit coupling": -0.27}, "notes_on_the_results": {"caution": ["The defect overlaps its images, so this value depends on the cell's size. In r²SCAN+rVV10 it moves by +0.12 eV from Γ to the zone's boundary. At the charge -2 the same atoms were 0.3 eV lower as another defect, in r²SCAN+rVV10's rough search, though against the neutral state the counted one then gained most of that in the main cell."]}}], "agreement_of_the_methods": "HSE06, r²SCAN+rVV10 and rev-vdW-DF2 agree on the sign of the formation energy from the elements, and span 0.23 eV, or 8% of the largest. HSE06, screened hybrid, r²SCAN+rVV10 and rev-vdW-DF2 agree on its charge at mid-gap, though a level lies close to there. From the vacuum, the 4 functionals' (+2/+1) levels span 0.10 eV, or 8% of HSE06's gap. From the vacuum, the 4 functionals' (+1/0) levels span 0.07 eV, or 6% of HSE06's gap. From the vacuum, the 4 functionals' (0/-1) levels span 0.09 eV, or 7% of HSE06's gap. From the vacuum, the 4 functionals' (-1/-2) levels span 0.20 eV, or 17% of HSE06's gap.", "states": [{"charge": 2, "method": "HSE06", "net_spin_μB": 0, "structure": "One Nb lies 0.08 Å along the normal and 0.37 Å sideways from a site of Zr, with 6 Se at 2.41, 2.51 (×2), 2.65 (×2) and 2.86 Å and 4 Zr at 3.62 (×2) and 3.83 (×2) Å. One H lies 1.29 Å beyond the sheet's outer plane of atoms, in line with a site of Se along the normal, with 1 Se at 1.47 Å. The Nb and the H are 3.87 Å apart.", "Bader_charges_e": ["Nb +1.83", "H -0.00"], "one_electron_levels_in_the_gap_eV": {"HSE06": ["1.13 (×2): empty, 49% on Zr, 36% on Se, 15% on Nb"], "r²SCAN+rVV10 with spin–orbit coupling": ["0.60 (×4): empty"]}, "charge_correction_eV": 1.68, "nearest_atoms": ["Nb 1.11 0.63 -0.11", "H -1.11 -0.63 2.80", "Se -1.03 -0.59 1.34", "Se 2.72 1.57 -1.63", "Se 2.61 -0.58 1.50", "Se 0.80 2.55 1.50", "Se 0.75 -1.59 -1.49", "Se -1.00 1.45 -1.49", "Zr 4.72 0.44 0.05", "Zr 2.73 3.87 0.06", "Zr -3.17 0.52 -0.12", "Zr -1.14 -3.00 -0.11", "Zr -1.14 3.74 -0.10", "Zr 2.67 -2.86 -0.10", "Se -2.99 2.63 1.51", "Se 0.78 -3.90 1.50", "Se -4.89 -0.64 1.51", "Se -3.00 -3.91 1.51"], "next_states_found": [{"higher_by_eV": {"HSE06": 0.09}, "net_spin_μB": 0, "structure": "One Nb lies 0.36 Å along the normal and 0.41 Å sideways from a site of Zr, with 5 Se at 2.36 and 2.55 (×4) Å and 4 Zr at 3.64 (×2) and 3.84 (×2) Å. From it, that site's other neighbours are 1 Se at 3.83 Å. One H lies 1.83 Å along the normal and 1.15 Å sideways from a site of Zr, with 1 Se at 1.47 Å. The Nb and the H are 2.73 Å apart."}]}, {"charge": 1, "method": "HSE06", "net_spin_μB": 1, "structure": "One Nb lies 0.07 Å along the normal and 0.27 Å sideways from a site of Zr, with 6 Se at 2.51, 2.55, 2.58, 2.67, 2.70 and 2.72 Å and 4 Zr at 3.52, 3.64 and 3.80 (×2) Å. One H lies 1.31 Å beyond the sheet's outer plane of atoms, in line with a site of Se along the normal, with 1 Se at 1.47 Å. The Nb and the H are 3.69 Å apart.", "largest_moments_μB": ["Nb 0.68", "Zr 0.10", "Se 0.05"], "Bader_charges_e": ["Nb +1.72", "H -0.01"], "one_electron_levels_in_the_gap_eV": {"HSE06": ["0.14: up, filled, 49% on Se, 34% on Nb, 16% on Zr"], "r²SCAN+rVV10 with spin–orbit coupling": ["0.19: filled", "0.60 (×2): empty"]}, "charge_correction_eV": 0.44, "nearest_atoms": ["Nb 1.05 0.60 0.03", "H -1.05 -0.60 2.82", "Se -1.00 -0.60 1.36", "Se 2.67 -0.62 1.53", "Se -0.96 1.49 -1.47", "Se 2.74 1.57 -1.61", "Se 0.81 -1.59 -1.53", "Se 0.82 2.65 1.58", "Zr 2.71 3.70 0.02", "Zr 4.69 0.49 -0.02", "Zr -3.11 0.56 -0.13", "Zr 2.70 -2.83 -0.13", "Zr -1.08 3.75 -0.05", "Zr -1.07 -2.99 -0.17", "Se -2.97 2.63 1.53", "Se -4.84 -0.62 1.51", "Se -2.93 -3.90 1.49", "Se 0.82 -3.90 1.48"], "next_states_found": [{"higher_by_eV": {"HSE06": 0.23}, "net_spin_μB": 1, "structure": "One Nb lies 0.17 Å along the normal and 0.30 Å sideways from a site of Zr, with 5 Se at 2.47, 2.53, 2.58 and 2.63 (×2) Å and 4 Zr at 3.52, 3.65, 3.79 and 3.83 Å. From it, that site's other neighbours are 1 Se at 3.44 Å. One H lies 1.78 Å along the normal and 1.04 Å sideways from a site of Zr, with 1 Se at 1.49 Å. The Nb and the H are 2.38 Å apart."}]}, {"charge": 0, "method": "HSE06", "net_spin_μB": 0, "structure": "One Nb lies 0.34 Å along the normal from a site of Zr, with 1 H at 1.69 Å, 6 Se at 2.62 (×3) and 2.71 (×3) Å and 6 Zr at 3.79 Å. One H lies 2.03 Å along the normal from a site of Zr, with 1 Nb at 1.69 Å. The Nb and the H are 1.70 Å apart.", "Bader_charges_e": ["Nb +1.76", "H -0.19"], "one_electron_levels_in_the_gap_eV": {"HSE06": [], "r²SCAN+rVV10 with spin–orbit coupling": ["0.64 (×4): empty"]}, "nearest_atoms": ["Nb 0.00 0.00 0.43", "H 0.00 0.00 2.13", "Se 0.00 2.29 1.71", "Se 1.99 -1.15 1.71", "Se -1.99 -1.14 1.70", "Se 0.00 -2.03 -1.35", "Se 1.76 1.02 -1.35", "Se -1.76 1.02 -1.36", "Zr -1.90 3.26 0.05", "Zr 1.89 3.27 0.06", "Zr -1.88 -3.27 0.06", "Zr 1.88 -3.28 0.06", "Zr 3.78 0.01 0.06", "Zr -3.78 0.01 0.05"], "next_states_found": [{"higher_by_eV": {"HSE06": 0.11}, "net_spin_μB": 2, "structure": "One Nb lies 0.09 Å along the normal and 0.31 Å sideways from a site of Zr, with 6 Se at 2.59 (×2), 2.63 and 2.72 (×3) Å and 4 Zr at 3.45 (×2) and 3.79 (×2) Å. One H lies 1.30 Å beyond the sheet's outer plane of atoms, in line with a site of Se along the normal, with 1 Se at 1.47 Å. The Nb and the H are 3.72 Å apart."}, {"higher_by_eV": {"HSE06": 0.16}, "net_spin_μB": 2, "structure": "One Nb lies 0.26 Å sideways from a site of Zr, with 6 Se at 2.56, 2.63 (×2), 2.66, 2.73 and 2.75 Å and 4 Zr at 3.45, 3.62, 3.66 and 3.75 Å. One H lies 1.27 Å beyond the sheet's outer plane of atoms, in line with a site of Se along the normal, with 1 Se at 1.46 Å. The Nb and the H are 3.72 Å apart."}]}, {"charge": -1, "method": "HSE06", "net_spin_μB": 1, "structure": "One Nb lies 0.26 Å along the normal from a site of Zr, with 1 H at 1.71 Å, 6 Se at 2.68 (×2), 2.71 (×3) and 2.75 Å and 6 Zr at 3.70 (×2), 3.73 (×2) and 3.77 (×2) Å. One H lies 1.96 Å along the normal and 0.09 Å sideways from a site of Zr, with 1 Nb at 1.71 Å. The Nb and the H are 1.70 Å apart.", "largest_moments_μB": ["Nb 0.64"], "Bader_charges_e": ["Nb +1.59", "H -0.21"], "one_electron_levels_in_the_gap_eV": {"HSE06": ["0.44: up, filled, 43% on Nb, 34% on Se, 20% on Zr"], "r²SCAN+rVV10 with spin–orbit coupling": ["0.40: filled", "0.62: empty"]}, "charge_correction_eV": 0.4, "nearest_atoms": ["Nb 0.03 0.02 0.36", "H -0.03 -0.02 2.06", "Se -1.98 -1.14 1.75", "Se 2.04 -1.12 1.72", "Se 0.05 2.33 1.72", "Se 0.05 -2.04 -1.40", "Se -1.75 1.07 -1.40", "Se 1.83 1.06 -1.43", "Zr -1.80 -3.18 0.10", "Zr -3.66 0.04 0.10", "Zr 1.88 3.24 0.05", "Zr 3.74 0.02 0.04", "Zr -1.84 3.28 0.09", "Zr 1.92 -3.23 0.08"], "next_states_found": [{"higher_by_eV": {"HSE06": 0.21}, "net_spin_μB": 3, "structure": "One Nb lies 0.33 Å sideways from a site of Zr, with 6 Se at 2.61, 2.64 (×2) and 2.74 (×3) Å and 4 Zr at 3.41 (×2) and 3.67 (×2) Å. One H lies 1.26 Å beyond the sheet's outer plane of atoms, in line with a site of Se along the normal, with 1 Se at 1.46 Å. The Nb and the H are 3.77 Å apart."}]}, {"charge": -2, "method": "HSE06", "net_spin_μB": 2, "structure": "One Nb lies 0.20 Å along the normal from a site of Zr, with 1 H at 1.72 Å, 6 Se at 2.74 Å and 6 Zr at 3.67 Å. One H lies 1.92 Å along the normal from a site of Zr, with 1 Nb at 1.72 Å. The Nb and the H are 1.73 Å apart.", "largest_moments_μB": ["Nb 1.05", "Zr 0.08", "Zr 0.08", "Zr 0.08", "Zr 0.08", "Zr 0.08", "Zr 0.08"], "Bader_charges_e": ["Nb +1.46", "H -0.22"], "one_electron_levels_in_the_gap_eV": {"HSE06": ["0.59 (×2): up, filled, 38% on Nb, 32% on Se, 27% on Zr"], "r²SCAN+rVV10 with spin–orbit coupling": ["0.43 (×2): filled"]}, "charge_correction_eV": 1.63, "nearest_atoms": ["Nb 0.00 0.00 0.28", "H 0.00 0.00 2.01", "Se -2.01 -1.15 1.74", "Se 0.00 2.32 1.74", "Se 2.01 -1.16 1.75", "Se 1.82 1.05 -1.48", "Se 0.00 -2.10 -1.48", "Se -1.82 1.05 -1.48", "Zr 1.83 -3.17 0.08", "Zr 1.83 3.17 0.07", "Zr -1.83 3.17 0.07", "Zr 3.67 0.00 0.08", "Zr -1.83 -3.17 0.08", "Zr -3.66 0.00 0.07"]}], "lowest_neutral_shapes_of_the_search": [{"method": "r²SCAN+rVV10, roughly, in the small cell", "above_the_lowest_eV": 0.0, "net_spin_μB": 0, "structure": "One Nb lies 0.31 Å along the normal from a site of Zr, with 1 H at 1.70 Å, 6 Se at 2.63 (×3) and 2.71 (×3) Å and 6 Zr at 3.79 (×4) and 3.81 (×2) Å. One H lies 2.01 Å along the normal from a site of Zr, with 1 Nb at 1.70 Å. The Nb and the H are 1.70 Å apart."}, {"method": "r²SCAN+rVV10, roughly, in the small cell", "above_the_lowest_eV": 0.22, "net_spin_μB": 2, "structure": "One Nb lies 0.07 Å along the normal and 0.33 Å sideways from a site of Zr, with 6 Se at 2.58 (×2), 2.61, 2.71 (×2) and 2.75 Å and 4 Zr at 3.43, 3.47, 3.78 and 3.80 Å. One H lies 1.32 Å beyond the sheet's outer plane of atoms, in line with a site of Se along the normal, with 1 Se at 1.47 Å. The Nb and the H are 3.76 Å apart."}, {"method": "r²SCAN+rVV10, roughly, in the small cell", "above_the_lowest_eV": 0.4, "net_spin_μB": 2, "structure": "One Nb lies 0.08 Å sideways from a site of Zr, with 1 H at 2.05 Å, 6 Se at 2.65 (×4), 2.67 and 3.00 Å and 6 Zr at 3.65, 3.67, 3.79, 3.81, 3.84 and 3.87 Å. One H lies 1.83 Å along the normal and 0.84 Å sideways from a site of Zr, with 1 Se at 1.55 Å and 1 Nb at 2.05 Å. The Nb and the H are 2.05 Å apart."}, {"method": "r²SCAN+rVV10, roughly, in the small cell", "above_the_lowest_eV": 0.44, "net_spin_μB": 2, "structure": "One Nb lies 0.06 Å along the normal and 0.20 Å sideways from a site of Zr, with 6 Se at 2.60, 2.62, 2.65, 2.70 (×2) and 2.75 Å and 6 Zr at 3.53, 3.56, 3.79 (×2) and 4.00 (×2) Å. One H lies 0.47 Å beyond the sheet's outer plane of atoms, with 1 Se at 1.50 Å and 1 Zr at 2.41 Å. The Nb and the H are 3.56 Å apart."}], "run_times": ["r²SCAN+rVV10 single point in our DFT code (36 atoms): 15 s on 4 vCPUs (AMD EPYC).", "r²SCAN+rVV10 rough relaxations of the search, up to eight in turn, in our DFT code, 18 runs (37 atoms): 133 to 1,563 s each on 4 vCPUs (AMD EPYC 9755).", "relaxations with a learned potential, and not DFT (37 atoms): 5 s on one shared H100.", "r²SCAN+rVV10 single point in our DFT code, 7 runs (108 to 109 atoms): 99 to 346 s each on 16 vCPUs (AMD EPYC, AMD EPYC 9755).", "r²SCAN+rVV10 relaxation in our DFT code, 14 runs (109 atoms): 294 to 1,331 s each on 16 vCPUs (AMD EPYC 9755, Intel Xeon 6975P-C).", "HSE06 single point in our DFT code (108 atoms): 17 s on one H200.", "HSE06 relaxation in our DFT code, 16 runs (109 atoms): 15 to 64 s each on one H100.", "HSE06 search for a lower electronic state in our DFT code, 6 runs (109 atoms): 58 to 94 s each on one H100.", "r²SCAN+rVV10 search for a lower electronic state in our DFT code, 6 runs (109 atoms): 656 to 1,348 s each on 16 vCPUs (AMD EPYC 9755).", "screened hybrid single point in our DFT code (108 atoms): 40 s on one H200.", "screened hybrid single point with a search for a lower electronic state in our DFT code, 5 runs (109 atoms): 73 to 236 s each on one H100.", "rev-vdW-DF2 single point in our DFT code (108 atoms): 76 s on 16 vCPUs (AMD EPYC).", "rev-vdW-DF2 relaxation with a search for a lower electronic state in our DFT code, 5 runs (109 atoms): 221 to 783 s each on 16 vCPUs (AMD EPYC 9755).", "r²SCAN+rVV10 spin–orbit single point in our DFT code (108 atoms): 14 s on one H200.", "r²SCAN+rVV10 spin–orbit single point with a search for a lower electronic state in our DFT code, 5 runs (109 atoms): 30 to 66 s each on one H100.", "r²SCAN+rVV10 search for a lower electronic state in our DFT code, in which at least one calculation stopped for want of memory (109 atoms): 581 s on 16 vCPUs (AMD EPYC 9755).", "r²SCAN+rVV10 search for a lower electronic state in our DFT code (109 atoms): 48 s on one H100."]}